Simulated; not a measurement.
{"formula": "C16H10HgN4S4", "space_group": "C2", "property": "orbital make-up of the electronic states", "method": {"name": "r²SCAN+rVV10, with Löwdin's projections of the states", "program": "our DFT code", "known_error": "In our tests on 61 crystals, our DFT code and VASP agreed within 0.05 eV on a centre and 1 point on a share nine times in ten, but another choice of orbitals often changes a share by 10 to 60% of itself, and typically moves a centre by 0.1 eV, or by 0.3 for an early metal's d and 0.7 for a metal's p."}, "notes": ["Our DFT code projects the states on free atoms' orbitals, made orthogonal by Löwdin's method, and our own script averages over energy, so counts and shares are approximate.", "A shell's centre is the mean energy of the middle 80% of its filled states, over all its element's atoms, and its marks are the means around their 10% and 90% points. Its count includes its share of the bonds, so a formally empty shell has one too.", "What a shell has below the lowest energy that is counted, as in the 2s bands of N, O and F, is left out, so its count can be short.", "Energies are from the valence-band top, and states are counted down to −12 eV, or −17 for Hg 5d. A shell may have gaps between its marks, so its centre is a mean and needn't be a level. Weight in a distant band can pull a mark far out, and the centre too.", "The shares of the highest filled and the lowest empty state are means over any states that are degenerate with them. Those within 0.3 eV can differ, since a flatter band nearby can outweigh that state.", "These states are calculated without spin–orbit coupling, which would split Hg 5d.", "The remaining notes are on the crystal's structure and ground state.", "In a crystal of molecules, the gap in r²SCAN+rVV10 was typically 35 to 45% narrower than by G₀W₀ in our tests."], "caution": "Some of these results are doubtful; see the notes after them.", "values": {"filled_shells": {"Hg 5d": {"electrons_per_atom": 9.9, "centre_eV": -6.24, "lower_mark_eV": -7.2, "upper_mark_eV": -5.1}, "C 2p": {"electrons_per_atom": 2.7, "centre_eV": -4.71, "lower_mark_eV": -9.5, "upper_mark_eV": -1.0}, "N 2p": {"electrons_per_atom": 3.6, "centre_eV": -3.75, "lower_mark_eV": -9.0, "upper_mark_eV": -0.9}, "H 1s": {"electrons_per_atom": 0.7, "centre_eV": -5.57, "lower_mark_eV": -9.6, "upper_mark_eV": -3.0}, "S 3p": {"electrons_per_atom": 3.9, "centre_eV": -3.12, "lower_mark_eV": -7.5, "upper_mark_eV": -0.4}}, "shares_within_0.3_eV_of_the_valence_band_top_percent": {"S 3p": 46, "C 2p": 34, "N 2p": 18, "Hg 5d": 1, "the rest": 2}, "shares_within_0.3_eV_of_the_conduction_band_bottom_percent": {"S 3p": 33, "C 2p": 11, "N 2p": 6, "Hg 5d": 3, "the rest": 47}, "shares_of_the_highest_filled_state_percent": {"S 3p": 44, "C 2p": 40, "N 2p": 14, "Hg 5d": 1, "the rest": 1}, "shares_of_the_lowest_empty_state_percent": {"S 3p": 32, "C 2p": 8, "N 2p": 5, "Hg 5d": 3, "the rest": 52}}, "structure": {"cell": {"a": 22.674, "b": 4.938, "c": 8.011, "beta": 108.87}, "sites": [["Hg", "2a", 0, -0.0099, 0], ["C", "4c", 0.0619, 0.2438, 0.3523], ["C", "4c", 0.1253, 0.5564, 0.3137], ["C", "4c", 0.1306, 0.701, 0.0228], ["C", "4c", 0.1512, 0.7297, 0.2066], ["C", "4c", 0.1528, 0.8728, 0.9196], ["C", "4c", 0.1955, 0.9282, 0.2852], ["C", "4c", 0.1958, 0.0733, -0.0017], ["C", "4c", 0.2176, 0.0987, 0.1812], ["N", "4c", 0.08, 0.3726, 0.2333], ["N", "4c", 0.1432, 0.5774, 0.4872], ["H", "4c", 0.0978, 0.541, 0.9627], ["H", "4c", 0.1369, 0.8498, 0.7774], ["H", "4c", 0.2119, 0.9492, 0.4276], ["H", "4c", 0.2132, 0.2077, 0.9177], ["H", "4c", 0.252, 0.2511, 0.2434], ["S", "4c", 0.0059, 0.9921, 0.3009], ["S", "4c", 0.1026, 0.3598, 0.5619]], "relaxed_in": "r²SCAN+rVV10", "starting_structure": "a measured one from the Crystallography Open Database"}, "ground_state": {"method": "r²SCAN+rVV10", "program": "our DFT code", "energy_above_hull_meV_per_atom": 232, "magnetic_order": "none"}, "notes_on_the_results": {"notes": ["The rest of the states lies in shells that aren't named, such as most elements' outer s, or in no orbital, as between the atoms. At the conduction-band bottom it is so large that the named shells are a poor description. Most metals' empty p shells aren't projected on, so their neighbours' counts and shares take in part of that weight."]}, "run_times": {"this_property": ["Our DFT code, r²SCAN+rVV10 single point with density of states (35 atoms, 100 k-points, 1,152-point k-mesh for the density of states): 3.6 min on 16 vCPUs (AMD EPYC)."]}}